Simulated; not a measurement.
{"formula": "Y2RuRhZn", "space_group": "Imm2", "property": "plasma frequency and Fermi velocity", "method": {"name": "r²SCAN", "program": "The DFT code and BoltzTraP2 26.3.1", "known_error": "In our tests on 28 metals, its plasma frequencies missed the measured ones by 13% in the median and were mostly too high, most of all in the magnets Fe and FeSn, at 1.7 and 2.6 times the measured."}, "notes": ["BoltzTraP2 interpolated the bands from 911 irreducible k-points. The sums over the Fermi surface are at 300 K, without spin–orbit coupling. The plasma frequency is Drude's, unscreened. All electrons are taken to have one mean free path λ, which isn't calculated. Correlations that make electrons heavier are left out."], "structure": {"cell": {"a": 4.127, "b": 8.205, "c": 5.827}, "sites": [["Y", "4d", 0, 0.2927, 0], ["Ru", "2a", 0, 0, 0.275], ["Rh", "2a", 0, 0, 0.7301], ["Zn", "2b", 0, 0.5, 0.5085]], "relaxed_in": "r²SCAN", "starting_structure": "a calculated one from the Open Quantum Materials Database"}, "values": {"plasma_frequency_eV": 3.72, "rms_fermi_velocity_1e5_m_per_s": 4.56, "resistivity_times_mean_free_path_1e-16_ohm_m2": 17.8, "lowest_plasma_frequency_eV": 3.62, "highest_plasma_frequency_eV": 3.77, "resistivity_times_mean_free_path_along_best_axis_1e-16_ohm_m2": 16.5, "resistivity_times_mean_free_path_along_worst_axis_1e-16_ohm_m2": 19.8}, "ground_state": {"method": "r²SCAN", "program": "dft", "energy_above_hull_meV_per_atom": 12, "magnetic_order": "none"}, "notes_on_the_results": {"notes": ["The plasma frequency is 3.77 eV along a, 3.76 along b and 3.62 along c, with a root mean square of 3.72. On their own k-mesh, these sums have 0.50 states per eV and atom at the Fermi level.", "The resistivity times λ is 16.5 × 10⁻¹⁶ Ω m² along a, 17.4 along b and 19.8 along c, with a harmonic mean of 17.8."]}, "run_times": {"this_property": ["r²SCAN single point with band energies, 4 runs (5 atoms, 576 k-points): from 28 s (bands at 320 k-points) to 44 s (bands at 331 k-points) on 4 vCPUs (AMD EPYC), summing to 2.3 min.", "r²SCAN single point with band energies (5 atoms, 576 k-points, bands at 911 k-points): 27 s on 16 vCPUs (AMD EPYC).", "BoltzTraP2, band interpolation and Boltzmann transport, 3 runs (5 atoms, 4 bands): from 8 s (136 irreducible k-points) to 14 s (911 irreducible k-points) on 4 vCPUs (AMD EPYC), summing to 30 s.", "Together these used 18 vCPU-minutes."]}}